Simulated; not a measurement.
{"formula": "Tl2AgTaS4", "space_group": "P2_1/c", "property": "relaxed structure and formation energy", "method": {"name": "r²SCAN+rVV10", "program": "our DFT code"}, "notes": ["A learned potential took the relaxation's first steps, and DFT finished it. No distortion of lower symmetry was looked for, except any that an order of spins or orbitals brings, so the crystal may be unstable against one.", "The values with spin–orbit coupling rest on a further run, with no atom moved. All the others leave it out. In our tests on six compounds, our DFT code and VASP differed by 0.01 eV per atom on average in the coupling's effect on the formation energy.", "The hull is built from a list of measured and predicted phases of these elements, in the same method. Most of those were relaxed by a learned potential and then loosely by DFT, which in a few left the potential's cell as it was.", "In our tests the cohesive energies of 22 transition metals missed by 0.4 eV per atom on average, and a compound carries its elements' errors in proportion.", "Without spin–orbit coupling, which lowers free atoms of Tl, Pb, Bi and Po, the cohesive energy is too high.", "A label such as Tl1 counts that element's sites, in the structure's order.", "The formation energy is relative to hcp Tl, fcc Ag, bcc Ta and orthorhombic S₈.", "Our list of phases has no other structure of this formula, so none was compared.", "r²SCAN+rVV10 puts Cu's and Ag's filled d levels too high, so such a compound's gap is typically 0.6 to 1.1 eV too narrow, and can close."], "structure": {"cell": {"a": 7.923, "b": 10.413, "c": 12.715, "beta": 127.73}, "sites": [["Tl", "4e", 0.0979, 0.2261, 0.4916], ["Tl", "4e", 0.1577, 0.5037, 0.7705], ["Ag", "4e", 0.4033, 0.51, 0.2819], ["Ta", "4e", 0.4274, 0.7263, 0.5452], ["S", "4e", 0.2169, 0.5691, 0.5332], ["S", "4e", 0.2189, 0.191, 0.7817], ["S", "4e", 0.3122, 0.5778, 0.06], ["S", "4e", 0.385, 0.7363, 0.3521]], "relaxed_in": "r²SCAN+rVV10", "before_relaxation": {"source": "a measured one from the Crystallography Open Database", "space_group": "P2_1/c", "cell": {"a": 7.932, "b": 10.395, "c": 12.718, "beta": 127.98}, "sites": [["Tl", "4e", 0.1044, 0.2286, 0.4941], ["Tl", "4e", 0.1563, 0.5017, 0.7733], ["Ag", "4e", 0.406, 0.5131, 0.2867], ["Ta", "4e", 0.4219, 0.7269, 0.5442], ["S", "4e", 0.2147, 0.5697, 0.5335], ["S", "4e", 0.2253, 0.1914, 0.7852], ["S", "4e", 0.3102, 0.5782, 0.0604], ["S", "4e", 0.377, 0.7399, 0.3518]]}}, "values": {"formation_energy_eV_per_atom": -0.724, "energy_above_hull_meV_per_atom": 0, "cohesive_energy_eV_per_atom": 4.29, "band_gap_eV": 2.22, "gap_is_direct": false, "least_direct_gap_eV": 2.25, "density_g_per_cm3": 6.61, "volume_Å3_per_atom": 25.93, "magnetic_order": "none", "formation_energy_with_spin_orbit_eV_per_atom": -0.681, "band_gap_with_spin_orbit_eV": 2.18, "least_direct_gap_with_spin_orbit_eV": 2.21, "dimensions_of_bonding": 3, "is_polar": false, "nearest_neighbours_Å": {"Ta–S": 2.27, "Ag–S": 2.55, "Tl–S": 3.06}, "neighbours": {"Tl1": "8 S at 3.15 to 3.65 Å", "Tl2": "7 S at 3.06 to 3.45 Å", "Ag": "4 S (3 at 2.55 and 1 at 2.57 Å) and 1 Ta at 3.01 Å [AgS₄, with angles of 95 to 127°]", "Ta": "4 S (2 at 2.27, 1 at 2.29 and 1 at 2.30 Å) and 1 Ag at 3.01 Å [TaS₄ tetrahedron, angles 104 to 112°]", "S1, S2 and S3": "1 Ta at 2.27 to 2.30 Å, 1 Ag at 2.55 to 2.57 Å (Ta–S–Ag 77 to 119°) and 4 Tl at 3.15 to 3.65 Å", "S4": "1 Ta at 2.27 Å, 1 Ag at 2.55 Å (Ta–S–Ag 109°) and 3 Tl (1 at 3.06, 1 at 3.31 and 1 at 3.65 Å)"}, "shortest_distances_of_other_pairs_Å": {"Tl–Ag": 3.82, "Tl–Tl": 3.86, "Tl–Ta": 3.9}, "lowest_mixture_of_other_formulas": [{"formula": "Tl3TaS4", "space_group": "I-43m", "share_of_atoms": 0.4, "formation_energy_eV_per_atom": -0.79, "structure_is_from": "the Materials Project"}, {"formula": "TlTaS3", "space_group": "Pnma", "share_of_atoms": 0.375, "formation_energy_eV_per_atom": -0.959, "structure_is_from": "the Materials Project"}, {"formula": "TlAg5S3", "space_group": "P-62c", "share_of_atoms": 0.225, "formation_energy_eV_per_atom": -0.176, "structure_is_by_analogy": true}], "energy_above_that_mixture_meV_per_atom": -8}, "measured": ["Measured at an unlisted temperature: a = 7.932 Å, b = 10.395 Å, c = 12.718 Å and β = 127.98° (European Journal of Solid State Inorganic Chemistry 34, 1133, 1997; COD 4027812). The relaxed volume is 0.4% larger. In the measured cell, the relaxed fractional coordinates put every atom within 0.08 Å of its measured place.", "Measured: volume 25.83 Å³/atom (diffraction)."], "notes_on_the_results": {"notes": ["Through its 8 S, Tl1 shares faces with 2 Tl, edges with 5 Tl, 3 Ag and 2 Ta, and corners with 5 Tl, 2 Ag and 4 Ta. Through its 7 S, Tl2 shares faces with 2 Tl, edges with 5 Tl, 1 Ag and 2 Ta, and corners with 3 Tl, 5 Ag and 3 Ta. Through its 4 S, Ag shares edges with 4 Tl and 1 Ta, and corners with 7 Tl and 2 Ta. Through its 4 S, Ta shares edges with 4 Tl and 1 Ag, and corners with 7 Tl and 2 Ag.", "The relaxed crystal is itself among the listed phases, one from the Materials Project, and the Materials Project or the COD lists a sample in its space group.", "No moments survive from a start with parallel spins.", "The band gap is indirect, from a point near k = (0.5, 0.33, 0) to the zone-boundary point k = (0.5, 0, 0). At their nearest, the two edges' k-points lie 0.20 Å⁻¹ apart. The least direct gap lies at a point near k = (0.41, 0.02, 0.03). Here k is in the reciprocal axes of the conventional cell."], "on_the_method": {"known_error": "On compounds with a large volume per atom in our tests, it missed measured formation enthalpies by 0.06 eV per atom and volumes by 1.7% on average. Its competing phases and elements may have used any of our builds. Put on one zero, their energies agreed within 0.13 meV per atom in nine of ten, but about one magnetic run in fifty ended in another state."}}, "run_times": {"relaxation_and_ground_state": ["The learned potential PET-MAD, first guess at the structure, which DFT may not use (32 atoms): 10 s on 4 vCPUs (Intel Xeon).", "Our DFT code, r²SCAN+rVV10 single point, 2 runs (32 atoms, 12 k-points): 10 s and 18 s (spin-polarised) on 16 vCPUs (AMD EPYC).", "Our DFT code, r²SCAN+rVV10 relaxation, 2 runs (32 atoms): 17 s (12 k-points, 7 steps) and 21 s (54 k-points, 2 steps) on 16 vCPUs (AMD EPYC).", "Our DFT code, r²SCAN+rVV10 single point with band energies, 3 runs (32 atoms, 16 k-points): from 19 s (bands at 25 k-points) to 40 s (bands at 61 k-points) on 16 vCPUs (AMD EPYC), summing to 89 s.", "Our DFT code, r²SCAN+rVV10+SOC single point with band energies (32 atoms, 12 k-points, bands at 13 k-points): 44 s on 16 vCPUs (AMD EPYC).", "Together these used 54 vCPU-minutes."]}}